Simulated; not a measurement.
{"material": "monolayer SnSe₂ on Pt(100)", "family": "contacts to monolayer semiconductors", "design": {"channel": "SnSe2", "contact": "Pt", "face": "(100)"}, "system": "monolayer SnSe₂ on Pt(100)", "channel": "SnSe₂", "contact": "Pt", "contact_structure": "fcc", "contact_face": "(100)", "method": "One unstrained sheet on a slab of the contact, relaxed in r²SCAN+rVV10 by our DFT code, with 0.1 eV of Gaussian smearing, from a structure that the learned potential PET-MAD had chosen and relaxed. The free sheet's HSE06 band edges, with spin–orbit shifts from r²SCAN in VASP, are placed by the electrostatic potential at the sheet's innermost atoms. The values are the cells' weighted mean.", "check_against_measurements": {"summary": "Against published spectra of 18 monolayers on clean conductors (such as those of Bruix et al.), hole barriers were 0.20 eV off (root mean square, and 0.64 at worst), and the change from one channel to another 0.13 eV off, while three monolayer transistors' electron barriers (Xing et al. and Liu et al.) were 0.16 to 0.63 eV under the calculated ones. The change from one contact to another is much less sure: in those spectra it was 0.23 eV off, no better than predicting no change (0.20), and in devices, mostly of thicker flakes that were calculated as one sheet, it was 0.34 eV off against 0.42, a gain that rests on one laboratory's series, with only 5 of 14 large calculated changes measured at half their size or more. One more measured contact gave no result, as its relaxation didn't settle. A later comparison, with one spectrum each of MoSSe, WSSe, PtTe₂, phosphorene, arsenene and PbI₂ (such as that of Sakano et al.), was worse: their hole barriers were 0.38 eV off (0.73 for phosphorene), and a change of channel 0.41 eV, against 0.73 for predicting none. Beyond those, only the dichalcogenides of Mo and W, PtSe₂, InSe and GaSe were compared. The other properties, the metallic compounds and most of the other contacts weren't.", "properties": {"electron barrier": {"bar": "missed, with an error of 0.23 eV in a change of contact in spectra, against 0.20 for predicting no change, though it met the bar in devices and, over all the spectra, for a change of channel", "least_change_taken_as_resolved": "0.45 eV"}, "hole barrier": {"bar": "missed, with an error of 0.23 eV in a change of contact in spectra, against 0.20 for predicting no change, though it met the bar in devices and, over all the spectra, for a change of channel", "least_change_taken_as_resolved": "0.45 eV"}}, "failed": {"a barrier's change between two contacts, against spectra": "an error in a change of 0.23 eV, against a bar of 0.40 and 0.20 for predicting no change, though it beat that against devices"}}, "limits": "This is an ideal, clean and static contact to an undoped sheet, unlike a metal that is evaporated straight onto one. The free sheet's edges are moved rigidly, which leaves out the contact's screening of the gap and the mixing of their states. Barriers read from transistors can be far lower. Only pure Fe, Co and Ni have spin, and no charge density wave is looked for, though a contact's free top layer can relax into one. The sheet can shift one thin slab's work function by up to about 0.3 eV.", "caution": "Some of these results are doubtful; see the notes after them.", "definitions": "The electron barrier is the sheet's conduction edge less the Fermi level, and the hole barrier the Fermi level less its valence edge. The spacing is between the two facing planes of atoms. The work of separation parts the two without letting either relax.", "free_sheet": {"structure": "1T", "lattice_A": [3.816, 3.816], "ionisation_energy_eV": 6.482, "electron_affinity_eV": 5.047}, "values": {"electron_barrier_eV": 0.205, "hole_barrier_eV": 1.23, "work_function_of_slab_underside_eV": 5.823, "vacuum_level_change_on_adding_sheet_eV": -0.583, "rigid_work_of_separation_J_per_m2": 3.465, "spacing_between_outer_planes_A": 1.862}, "cells": [{"contact_thickness": "5 planes", "contact_strains": [0.0104, -0.0277], "area_A2": 37.84, "weight": 0.5, "values": {"electron_barrier_eV": 0.21, "hole_barrier_eV": 1.225, "work_function_of_slab_underside_eV": 5.82, "vacuum_level_change_on_adding_sheet_eV": -0.573, "rigid_work_of_separation_J_per_m2": 3.446, "spacing_between_outer_planes_A": 1.864}, "largest_force_eV_per_A": 0.021, "structure_from_learned_potential": {"cell_A": [[3.816, 0.0, 0.0], [-1.908, 9.915, 0.0], [0.0, 0.0, 27.947]], "symbols": ["Sn", "Se", "Se", "Sn", "Se", "Se", "Sn", "Se", "Se", "Pt", "Pt", "Pt", "Pt", "Pt", "Pt", "Pt", "Pt", "Pt", "Pt", "Pt", "Pt", "Pt", "Pt", "Pt", "Pt", "Pt", "Pt", "Pt", "Pt", "Pt", "Pt", "Pt", "Pt", "Pt"], "positions_A": [[1.181, 6.034, 19.289], [1.128, 8.382, 20.54], [2.991, 7.158, 17.058], [3.05, 9.425, 18.929], [3.241, 11.593, 20.578], [4.922, 10.631, 17.06], [1.34, 12.865, 19.198], [1.194, 14.972, 20.947], [3.685, 13.902, 16.513], [1.89, 1.908, 15.161], [0.089, -0.057, 14.998], [1.893, 6.043, 15.127], [-0.07, 3.961, 14.966], [0.086, 7.997, 15.023], [0.0, 1.983, 12.988], [1.908, 0.0, 12.988], [0.0, 5.949, 12.988], [1.908, 3.966, 12.988], [1.908, 7.932, 12.988], [1.908, 1.983, 10.966], [0.0, 0.0, 10.966], [1.908, 5.949, 10.966], [0.0, 3.966, 10.966], [0.0, 7.932, 10.966], [0.0, 1.983, 8.953], [1.908, 0.0, 8.953], [0.0, 5.949, 8.953], [1.908, 3.966, 8.953], [1.908, 7.932, 8.953], [1.908, 1.983, 7.0], [0.0, 0.0, 7.0], [1.908, 5.949, 7.0], [0.0, 3.966, 7.0], [0.0, 7.932, 7.0]]}, "structure_after_dft": {"cell_A": [[3.816, 0.0, 0.0], [-1.908, 9.915, 0.0], [0.0, 0.0, 27.947]], "symbols": ["Sn", "Se", "Se", "Sn", "Se", "Se", "Sn", "Se", "Se", "Pt", "Pt", "Pt", "Pt", "Pt", "Pt", "Pt", "Pt", "Pt", "Pt", "Pt", "Pt", "Pt", "Pt", "Pt", "Pt", "Pt", "Pt", "Pt", "Pt", "Pt", "Pt", "Pt", "Pt", "Pt"], "positions_A": [[1.202, 6.016, 19.204], [1.141, 8.392, 20.4], [3.054, 7.102, 17.087], [3.053, 9.404, 18.762], [3.317, 11.571, 20.445], [4.963, 10.612, 17.098], [1.433, 12.901, 19.122], [1.225, 14.995, 20.884], [3.736, 13.854, 16.488], [1.884, 1.877, 15.092], [0.066, -0.086, 14.999], [1.897, 6.028, 15.089], [-0.039, 3.958, 14.943], [0.075, 7.98, 15.01], [0.0, 1.983, 12.984], [1.908, 0.0, 12.984], [0.0, 5.949, 12.984], [1.908, 3.966, 12.984], [1.908, 7.932, 12.984], [1.908, 1.983, 10.987], [0.0, 0.0, 10.987], [1.908, 5.949, 10.987], [0.0, 3.966, 10.987], [0.0, 7.932, 10.987], [0.0, 1.983, 9.01], [1.908, 0.0, 9.01], [0.0, 5.949, 9.01], [1.908, 3.966, 9.01], [1.908, 7.932, 9.01], [1.908, 1.983, 7.072], [0.0, 0.0, 7.072], [1.908, 5.949, 7.072], [0.0, 3.966, 7.072], [0.0, 7.932, 7.072]]}}, {"contact_thickness": "6 planes", "contact_strains": [0.0104, -0.0277], "area_A2": 37.84, "weight": 0.5, "values": {"electron_barrier_eV": 0.199, "hole_barrier_eV": 1.236, "work_function_of_slab_underside_eV": 5.826, "vacuum_level_change_on_adding_sheet_eV": -0.593, "rigid_work_of_separation_J_per_m2": 3.483, "spacing_between_outer_planes_A": 1.86}, "largest_force_eV_per_A": 0.017, "structure_from_learned_potential": {"cell_A": [[3.816, 0.0, 0.0], [-1.908, 9.915, 0.0], [0.0, 0.0, 29.971]], "symbols": ["Sn", "Se", "Se", "Sn", "Se", "Se", "Sn", "Se", "Se", "Pt", "Pt", "Pt", "Pt", "Pt", "Pt", "Pt", "Pt", "Pt", "Pt", "Pt", "Pt", "Pt", "Pt", "Pt", "Pt", "Pt", "Pt", "Pt", "Pt", "Pt", "Pt", "Pt", "Pt", "Pt", "Pt", "Pt", "Pt", "Pt", "Pt"], "positions_A": [[3.089, 0.075, 21.308], [3.029, 2.424, 22.557], [4.9, 1.206, 19.079], [4.951, 3.472, 20.949], [5.147, 5.637, 22.603], [6.827, 4.682, 19.082], [3.246, 6.912, 21.225], [3.103, 9.02, 22.971], [5.593, 7.954, 18.534], [1.993, 2.05, 17.045], [-0.018, 0.094, 17.148], [1.889, 5.874, 17.182], [0.088, 3.911, 17.019], [-0.07, 7.926, 16.987], [0.0, 1.983, 15.011], [1.908, 0.0, 15.011], [0.0, 5.949, 15.011], [1.908, 3.966, 15.011], [1.908, 7.932, 15.011], [1.908, 1.983, 12.985], [0.0, 0.0, 12.985], [1.908, 5.949, 12.985], [0.0, 3.966, 12.985], [0.0, 7.932, 12.985], [0.0, 1.983, 10.966], [1.908, 0.0, 10.966], [0.0, 5.949, 10.966], [1.908, 3.966, 10.966], [1.908, 7.932, 10.966], [1.908, 1.983, 8.953], [0.0, 0.0, 8.953], [1.908, 5.949, 8.953], [0.0, 3.966, 8.953], [0.0, 7.932, 8.953], [0.0, 1.983, 7.0], [1.908, 0.0, 7.0], [0.0, 5.949, 7.0], [1.908, 3.966, 7.0], [1.908, 7.932, 7.0]]}, "structure_after_dft": {"cell_A": [[3.816, 0.0, 0.0], [-1.908, 9.915, 0.0], [0.0, 0.0, 29.971]], "symbols": ["Sn", "Se", "Se", "Sn", "Se", "Se", "Sn", "Se", "Se", "Pt", "Pt", "Pt", "Pt", "Pt", "Pt", "Pt", "Pt", "Pt", "Pt", "Pt", "Pt", "Pt", "Pt", "Pt", "Pt", "Pt", "Pt", "Pt", "Pt", "Pt", "Pt", "Pt", "Pt", "Pt", "Pt", "Pt", "Pt", "Pt", "Pt"], "positions_A": [[3.103, 0.078, 21.193], [3.038, 2.441, 22.411], [4.956, 1.154, 19.088], [4.952, 3.458, 20.776], [5.221, 5.627, 22.452], [6.86, 4.664, 19.099], [3.337, 6.945, 21.118], [3.126, 9.048, 22.866], [5.641, 7.917, 18.494], [1.984, 2.037, 17.016], [-0.009, 0.082, 17.096], [1.882, 5.849, 17.105], [0.066, 3.883, 17.002], [-0.04, 7.92, 16.948], [0.0, 1.983, 14.989], [1.908, 0.0, 14.989], [0.0, 5.949, 14.989], [1.908, 3.966, 14.989], [1.908, 7.932, 14.989], [1.908, 1.983, 12.991], [0.0, 0.0, 12.991], [1.908, 5.949, 12.991], [0.0, 3.966, 12.991], [0.0, 7.932, 12.991], [0.0, 1.983, 11.005], [1.908, 0.0, 11.005], [0.0, 5.949, 11.005], [1.908, 3.966, 11.005], [1.908, 7.932, 11.005], [1.908, 1.983, 9.032], [0.0, 0.0, 9.032], [1.908, 5.949, 9.032], [0.0, 3.966, 9.032], [0.0, 7.932, 9.032], [0.0, 1.983, 7.092], [1.908, 0.0, 7.092], [0.0, 5.949, 7.092], [1.908, 3.966, 7.092], [1.908, 7.932, 7.092]]}}], "notes_on_the_results": {"notes": ["in the first cell, the atoms of the sheet's lowest plane lie from 1.46 to 2.07 Å over the contact's top plane, and the barriers are means over places that differ by up to 0.10 eV", "in the second cell, the atoms of the sheet's lowest plane lie from 1.46 to 2.07 Å over the contact's top plane, and the barriers are means over places that differ by up to 0.10 eV", "in the slab's own method the sheet's conduction edge lies at +0.02 eV from the Fermi level, so with 0.1 eV of smearing electrons enter that band and hold the Fermi level there; the electron barrier uses HSE06's edge with its spin–orbit shift, which lies at +0.19 eV from that one", "a bond in the sheet has changed by over 10%, so the barriers only say where the free sheet's edges would lie"]}, "run_times": ["starting structure from the learned potential PET-MAD, 2 runs (34 to 39 atoms): 57 to 60 s each on 16 vCPUs (AMD EPYC).", "r²SCAN+rVV10 relaxation in our DFT code, 2 runs (34 to 39 atoms): 294 to 368 s each on 16 vCPUs (Intel Xeon).", "r²SCAN+rVV10 single point in our DFT code, 2 runs (34 to 39 atoms): 182 to 203 s each on 16 vCPUs (AMD EPYC, Intel Xeon).", "r²SCAN+rVV10 single points on the whole and its two parts in our DFT code, 2 runs (34 to 39 atoms): 72 to 81 s each on 16 vCPUs (AMD EPYC, Intel Xeon)."]}